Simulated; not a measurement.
{"formula": "W2Se3S", "space_group": "P-6m2", "property": "point defect", "of": {"defect": "S vacancy"}, "method": {"name": "HSE06 supercell at one k-point, with the atoms held where r²SCAN+rVV10 left them after a search in PBEsol, and corrected for its size", "program": "VASP 6.6.1, with our DFT code for the band gap and the permittivities, and pydefect 0.10.1 for the correction", "known_error": "Seven anion vacancies' levels were 0.5 eV from measured ones on average."}, "caution": "Some of these results are doubtful; see the notes after them.", "values": {"stable_charges": null, "transition_levels": null}, "structure": {"cell": {"a": 3.265, "c": 25.983}, "sites": [["W", "1a", 0, 0, 0], ["W", "1b", 0, 0, 0.5], ["W", "2h", "1/3", "2/3", 0.2543], ["Se", "2g", 0, 0, 0.1897], ["Se", "2g", 0, 0, 0.3188], ["Se", "2h", "1/3", "2/3", 0.0646], ["S", "2h", "1/3", "2/3", 0.441]], "relaxed_in": "r²SCAN+rVV10", "starting_structure": "a calculated one from the Alexandria database"}, "ground_state": {"method": "r²SCAN+rVV10", "program": "our DFT code", "energy_above_hull_meV_per_atom": 10, "magnetic_order": "none"}, "notes_on_the_results": {"notes": ["Charges from +2 to −2 were calculated, in a supercell of 108 atoms whose images lie 9.8 Å apart. There, at one mean-value k-point, away from Γ, VASP relaxed nine defect structures with PBEsol, and then, with r²SCAN+rVV10, the best at each charge that the defect held. A relaxation stops, often at its first step in the second functional, once it is predicted to gain under 4 meV more in the first or 8 meV in the second, and that gain is counted. One that runs out of steps may have up to 50 meV left. The size correction (after Kumagai and Oba) uses a static permittivity taken as 6.2 to 14.4 by axis. In our DFT code's perturbation theory with r²SCAN a polar vibration is too near zero in frequency to fix the permittivity, and that vibration is taken as real and very soft.", "VASP then ran HSE06 on three of the defect's structures and on the perfect cell, with the atoms held. Those are the states that were stable in r²SCAN or might become so, and the hybrid hasn't tested any other charge. The valence-band top is the perfect cell's highest level, moved by r²SCAN's step from its k-point to the true top, and the gap of 0.9 eV is HSE06's by our DFT code. These values leave out spin–orbit coupling, which narrows the ground state's gap by 0.07 eV.", "Its levels in HSE06 aren't settled, since not every run finished soundly.", "Counting from the valence-band top, the study from r²SCAN+rVV10's energies, in the same gap, has (0/−1) at 0.81 eV.", "These further numbers aren't settled. By HSE06's own states, at 0 and −1, (0/−1) lies 0.06 eV below the conduction-band bottom.", "The remaining notes are on the crystal's structure and ground state.", "At its size, the gap in r²SCAN+rVV10 is typically 20 to 40% too narrow, by our tests, and can be under half the real one."]}, "run_times": {"this_property": ["Our DFT code, r²SCAN single point, 2 runs (12 atoms): 10 s (49 k-points) and 23 s (288 k-points) on 4 vCPUs (AMD EPYC).", "Our DFT code, r²SCAN single point with band energies (12 atoms, 200 k-points, bands at 79 k-points): 15 s on 16 vCPUs (AMD EPYC).", "Our DFT code, r²SCAN single point with band energies, 2 runs (12 atoms): 16 s (200 k-points, bands at 25 k-points) and 19 s (162 k-points, bands at 4 k-points) on 4 vCPUs (AMD EPYC).", "Our DFT code, HSE06 single point with band energies (12 atoms, 128 k-points, bands at 2 k-points): 1.8 min on 16 vCPUs (AMD EPYC).", "Our DFT code, HSE06 single point (12 atoms, 128 k-points): 78 s on 16 vCPUs (AMD EPYC).", "Our DFT code, r²SCAN DFPT Γ-point phonons, permittivity and Born charges with their ground state (12 atoms, 288 k-points, 288-point k-mesh for the density and further k-points of its own for the field's response): 2.3 min on 16 vCPUs (AMD EPYC).", "pydefect, finite-size charge corrections, 10 runs: 2 to 4 s each on 4 vCPUs (AMD EPYC), summing to 28 s.", "Its runs, timed or not, include those on the perfect crystal, and the semilocal search for the defect's structures."]}}